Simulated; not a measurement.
{"formula": "LiFe4CrO8", "space_group": "C2/m", "property": "orbital make-up of the electronic states", "method": {"name": "r²SCAN+U (U = 2.5 eV on Fe and 1 eV on Cr), with Löwdin's projections of the states", "program": "our DFT code", "known_error": "In our tests on eleven compounds of Cr to Ni, VASP's U, which acts on other orbitals than our DFT code's, gave the d states 1 to 9 points more of the valence edge, in one made the lowest empty state another band's, and moved the d states' centre up by up to 0.4 eV and the anion's p down by up to 0.6 in the five where those were compared, while another choice of orbitals often changes a share by 10 to 60% of itself."}, "notes": ["Our DFT code projects the states on free atoms' orbitals, made orthogonal by Löwdin's method, and our own script averages over energy, so counts and shares are approximate.", "A shell's centre is the mean energy of the middle 80% of its filled states, over all its element's atoms, and its marks are the means around their 10% and 90% points. Its count includes its share of the bonds, so a formally empty shell has one too.", "What a shell has below the lowest energy that is counted, as in the 2s bands of N, O and F, is left out, so its count can be short.", "Energies are from the valence-band top, and states are counted down to −12 eV. A shell may have gaps between its marks, so its centre is a mean and needn't be a level. Weight in a distant band can pull a mark far out, and the centre too.", "The U lowers the filled states of the shell that it acts on and raises the empty ones, so these figures depend on its size.", "The shares of the highest filled and the lowest empty state are means over any states that are degenerate with them. Those within 0.3 eV can differ, since a flatter band nearby can outweigh that state.", "The rest of the states lies in shells that aren't named, such as most elements' outer s, or in no orbital, as between the atoms. Most metals' empty p shells aren't projected on, so their neighbours' counts and shares take in part of that weight.", "The remaining notes are on the crystal's structure and ground state.", "In our tests on oxides, the gap in r²SCAN with a U missed measured ones by 0.5 eV on average, and was about as often too wide as too narrow.", "r²SCAN+U can choose the wrong magnetic order, or give one to a crystal that really has none."], "structure": {"cell": {"a": 10.091, "b": 5.9, "c": 5.881, "beta": 124.89}, "sites": [["Li", "2a", 0, 0, 0], ["Fe", "4e", 0.25, 0.25, 0], ["Fe", "4i", 0.3774, 0, 0.6144], ["Cr", "2c", 0, 0, 0.5], ["O", "4i", 0.2424, 0, 0.7506], ["O", "4i", 0.2482, 0, 0.2278], ["O", "8j", 0.009, 0.2382, 0.7465]], "relaxed_in": "r²SCAN+U (U = 2.5 eV on Fe and 1 eV on Cr)", "starting_structure": "a calculated one from the Materials Project"}, "values": {"filled_shells": {"Fe 3d": {"electrons_per_atom": 5.7, "centre_eV": -5.91, "lower_mark_eV": -7.3, "upper_mark_eV": -2.1}, "Cr 3d": {"electrons_per_atom": 4.1, "centre_eV": -2.22, "lower_mark_eV": -5.4, "upper_mark_eV": -0.3}, "O 2p": {"electrons_per_atom": 5.2, "centre_eV": -3.38, "lower_mark_eV": -6.3, "upper_mark_eV": -1.2}}, "shares_within_0.3_eV_of_the_valence_band_top_percent": {"O 2p": 45, "Cr 3d": 40, "Fe 3d": 12, "the rest": 3}, "shares_within_0.3_eV_of_the_conduction_band_bottom_percent": {"Fe 3d": 91, "O 2p": 6, "Cr 3d": 1, "the rest": 2}, "shares_of_the_highest_filled_state_percent": {"O 2p": 57, "Fe 3d": 23, "Cr 3d": 18, "the rest": 3}, "shares_of_the_lowest_empty_state_percent": {"Fe 3d": 93, "O 2p": 3, "Cr 3d": 1, "the rest": 3}, "other_spins_edge_below_the_valence_band_top_eV": 0.61, "other_spins_edge_above_the_conduction_band_bottom_eV": 0.57, "top_and_bottom_have_opposite_spins": true}, "ground_state": {"method": "r²SCAN+U", "program": "our DFT code", "energy_above_hull_meV_per_atom": 13, "magnetic_order": "ferrimagnetic"}, "run_times": {"this_property": ["Our DFT code, r²SCAN+U single point with density of states (14 atoms, 5×5×5 k-mesh, 12×12×12 k-mesh for the density of states, spin-polarised): 2.0 min on 16 vCPUs (Intel Xeon)."]}}